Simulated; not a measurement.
{"material": "amorphous Zr₅₈La₄₂ oxide", "nominal_atomic_percent": {"La": 15.05, "O": 64.16, "Zr": 20.79}, "how_its_cells_were_made": "The learned potential PET-MAD-S 1.6 cooled 6 melts of about 101 atoms (starting temperature 3800 to 4400 K) at 85 to 750 K/ps, with its pressure corrected to DFT's, to 45% of their starting temperature, and then to 300 K in a few ps. VASP, in r²SCAN+rVV10 without spin, then relaxed each glass's atoms and volume at 0 K. Springs kept the hot anions from pairing. So fast a quench leaves more disorder than a real glass has, and the composition may really crystallise or unmix.", "cell": "Number 5 of 6. One cell's values scatter about the glass's.", "atoms_in_the_cell": {"La": 16, "O": 66, "Zr": 21}, "structure": {"method": "A learned potential's quench, last relaxed in r²SCAN+rVV10 by our DFT code.", "cubic_cell_side_angstrom": 11.506, "positions_angstrom": {"La": [[1.58, 5.4, 2.73], [5.18, 3.71, 3.39], [9.95, 2.9, 3.56], [1.19, 3.97, 5.95], [10.05, 4.27, 8.7], [6.36, 9.68, 7.14], [10.9, 8.13, 8.23], [11.03, 2.52, 0.13], [1.32, 0.18, 5.92], [1.84, 6.06, 10.02], [1.9, 2.24, 8.82], [9.55, 6.13, 5.35], [7.04, 1.74, 9.39], [7.47, 6.75, 9.25], [2.06, 8.76, 1.29], [5.31, 9.33, 10.85]], "O": [[8.58, 0.9, 2.51], [5.61, 3.04, 7.73], [0.95, 3.44, 1.77], [5.9, 1.42, 2.85], [3.9, 5.01, 11.0], [2.29, 9.58, 6.29], [8.39, 10.09, 0.91], [5.57, 0.25, 7.85], [3.37, 1.49, 1.8], [2.82, 3.48, 3.8], [11.12, 5.36, 6.94], [8.24, 8.0, 4.41], [8.19, 5.42, 7.32], [10.18, 0.19, 11.21], [10.66, 10.27, 9.14], [0.65, 3.84, 9.9], [6.32, 7.24, 11.19], [4.54, 7.74, 5.63], [5.02, 11.25, 0.91], [8.97, 1.48, 5.15], [11.12, 6.37, 9.64], [9.42, 8.29, 10.31], [2.53, 0.21, 3.86], [5.26, 6.05, 8.37], [0.7, 6.68, 0.73], [6.06, 7.66, 2.4], [4.49, 9.17, 8.67], [2.86, 10.47, 11.1], [6.99, 11.28, 10.7], [11.25, 8.11, 5.58], [9.71, 9.86, 3.34], [4.04, 5.93, 2.64], [8.91, 5.57, 10.84], [3.66, 7.62, 0.2], [11.31, 4.9, 4.18], [10.65, 10.89, 6.24], [0.14, 9.87, 0.78], [4.1, 2.19, 10.02], [0.53, 2.09, 4.66], [5.17, 11.48, 5.05], [5.36, 4.88, 5.6], [11.39, 1.04, 2.21], [1.75, 11.21, 8.53], [1.3, 8.76, 9.82], [6.7, 10.49, 2.98], [1.47, 1.14, 10.91], [9.18, 7.39, 1.68], [2.46, 5.85, 5.43], [3.97, 9.46, 2.75], [2.15, 7.38, 7.66], [6.63, 4.33, 10.03], [9.05, 2.88, 10.36], [7.87, 10.7, 5.68], [2.2, 7.78, 3.6], [6.9, 2.16, 0.32], [8.88, 8.36, 7.03], [11.26, 2.06, 7.52], [8.24, 4.28, 4.74], [6.31, 2.28, 5.26], [8.49, 0.07, 8.46], [2.9, 1.85, 6.64], [7.16, 9.13, 9.24], [6.29, 4.67, 1.51], [9.42, 3.72, 1.48], [8.4, 2.69, 7.53], [3.06, 4.55, 8.08]], "Zr": [[4.42, 11.4, 3.09], [7.86, 3.97, 0.28], [7.3, 0.61, 4.28], [0.61, 10.74, 10.41], [4.13, 5.97, 6.71], [4.77, 4.21, 9.35], [10.21, 6.93, 0.05], [1.7, 1.96, 2.97], [10.17, 11.01, 1.74], [7.89, 8.64, 2.55], [8.77, 10.28, 10.12], [1.7, 7.78, 5.58], [4.87, 1.46, 6.53], [7.01, 0.36, 1.19], [9.47, 9.45, 5.37], [3.5, 0.86, 11.46], [4.42, 7.72, 3.61], [5.07, 6.18, 0.77], [2.61, 9.35, 8.33], [9.58, 1.0, 7.03], [7.17, 3.92, 6.4]]}}, "density": {"method": "The volume that VASP's r²SCAN+rVV10 gave after the learned potential's quench.", "known_error": "It was 4% from the measured density (root mean square) in 45 oxide glasses and dense films.", "g_per_cm3": 5.66}, "thermal_conductivity": {"method": "Calculated by the harmonic theory of Allen and Feldman, in r²SCAN+rVV10 without spin, by our plane-wave PAW DFT code. That relaxed the cell's atoms again at its volume, to 0.003 eV/Å, and found its force constants by perturbation theory, at 500 eV and Γ. They were interpolated to 4×4×4 wavevectors, with the long-ranged forces of the Born charges. A mode's diffusivity sums its couplings to the others by the heat flux, and we gave that sum's delta function a Gaussian's standard deviation of 0.96 meV, which is four spacings of the lower half of the modes. The modes have Bose–Einstein statistics, and the structure is frozen at every temperature. Anharmonicity, the long free paths of sound waves, any electrons' heat and a film's interfaces are left out.", "known_error": "It usually reads low, and it failed its check on films. For about 55 bulk oxide glasses at room temperature, it gave a median 0.8 of the measured value, and 0.65 to 1.1 for eight in ten. About a quarter of those were measured as diffusivities, which we multiplied by our own heat capacities. For 19 oxide and nitride films the median was 0.8 too, but that range was 0.5 to 1.6, and it predicted the changes between one laboratory's films no better than assuming none. In–Zn and In–Ga–Zn oxides read 0.45 to 0.75, and no oxide of Hf or Zr could be checked. Other temperatures are nearly unchecked, and the cold values can be much lower still, as Si₃N₄'s was at 100 K.", "at_300_k_w_per_m_k": 0.78, "along_x_y_and_z_at_300_k_w_per_m_k": [0.767, 0.771, 0.801], "by_temperature_w_per_m_k": {"100 K": 0.402, "150 K": 0.554, "200 K": 0.66, "250 K": 0.731, "300 K": 0.78, "400 K": 0.838, "500 K": 0.869, "600 K": 0.888}}, "dielectric_response": {"method": "Perturbation theory in r²SCAN+rVV10 by our DFT code, on a shifted 2×2×2 mesh, with the ions' part from the harmonic modes at Γ. One soft mode can dominate that part in a cell.", "known_error": "These weren't themselves checked against measurements. In 356 oxide cells both constants were a median 2% above those of a method in VASP, whose static constant erred by about 25% against measured oxides. That one was 1.6 to 1.8 times too high for five of nine films with much La or Zr, and only 0.4 to 0.6 of the four highest measured constants, those of Nb₂O₅, SrTa₂O₆, LaLuO₃ and a bismuth borate.", "electronic_dielectric_constant": 4.32, "static_dielectric_constant": 20.7, "mean_born_charges_e": {"La": 4.18, "O": -2.59, "Zr": 4.97}}, "notes_on_the_results": {"remarks": ["2 of the 6 melts showed Bragg peaks at first, and ended amorphous only when cooled again, faster."]}, "run_times": ["r²SCAN+rVV10 relaxation, perturbation theory with a field and Allen–Feldman sums in our DFT code (103 atoms): 755 s on 16 vCPUs (AMD EPYC)."]}